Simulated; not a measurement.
{"formula": "NbV3O8", "space_group": "Cm", "property": "spontaneous polarisation and its reversal", "method": {"name": "r²SCAN+U (U = 1 eV on V), with a search for a non-polar structure from which the Berry phase could be followed, at 0 K", "program": "The DFT code, with our own scripts for that search", "known_error": "The error of these figures isn't known, since our tests against measurement counted no such run."}, "notes": ["Those differ slightly, which adds to the error of any difference between the runs, and can by itself fail a check.", "Of six far references that were found, DFT was given only the two that a learned potential, PET-OMat, chose after relaxing each itself. No value here is the potential's.", "The search can miss a real ferroelectric, as in our tests it did NaNO₂, which reverses by turning its groups.", "The remaining notes are on the crystal's structure and ground state.", "In our tests on oxides, the gap in r²SCAN with a U missed measured ones by 0.5 eV on average, and was about as often too wide as too narrow.", "r²SCAN+U can choose the wrong magnetic order, or give one to a crystal that really has none."], "caution": "Some of these results are doubtful; see the notes after them.", "structure": {"cell": {"a": 12.191, "b": 3.794, "c": 6.59, "beta": 106.45}, "sites": [["Nb", "2a", 0, 0, 0], ["V", "2a", 0.0998, 0, 0.5808], ["V", "2a", 0.2956, 0, 0.9725], ["V", "2a", 0.3963, 0, 0.5445], ["O", "2a", 0.0635, 0, 0.2816], ["O", "2a", 0.1352, 0, 0.9068], ["O", "2a", 0.2497, 0, 0.6453], ["O", "2a", 0.3332, 0, 0.2889], ["O", "2a", 0.4617, 0, 0.9357], ["O", "2a", 0.5569, 0, 0.5713], ["O", "2a", 0.8342, 0, 0.9837], ["O", "2a", 0.9371, 0, 0.6283]], "relaxed_in": "r²SCAN+U (U = 1 eV on V)", "starting_structure": "a calculated one from the Materials Project"}, "values": {"spontaneous_polarisation_μC_per_cm2": null, "switching_barrier_upper_bound_meV_per_atom": null, "polar_well_depth_upper_bound_meV_per_atom": null, "ideal_switching_field_upper_bound_MV_per_cm": null}, "ground_state": {"method": "r²SCAN+U", "program": "dft", "energy_above_hull_meV_per_atom": 30, "magnetic_order": "antiferromagnetic"}, "notes_on_the_results": {"notes": ["This run failed a check, so its figures are only in these notes, as calculated, and aren't given as values. The non-polar structure that was found is so distant that, without a firm path to it, it says little of the polar well.", "No polarisation or barrier is given. The reference is a non-polar structure halfway to the reversed crystal, but the moments change on the way to it. Each atom is taken straight to a nearby place of its kind in the reversed copy, so routes on which a group turns far, and most on which layers slide, aren't tried.", "Relaxed with its symmetry held, the reference has space group P-1, and came out 216 meV per atom above the crystal.", "With its own axes and origin, it has a = 3.711 Å, b = 6.232 Å, c = 6.495 Å, alpha = 68.51°, beta = 88.5° and gamma = 87.43°, with Nb at 1a (0, 0, 0), V at 1e (0.5, 0.5, 0), V at 2i (0.4714, 0.7499, 0.4317), O at 1d (0.5, 0, 0), O at 1f (0.5, 0, 0.5), O at 2i (0.0012, 0.8012, 0.3344), O at 2i (0.0443, 0.7117, 0.9454) and O at 2i (0.4993, 0.5163, 0.6886).", "The search found only far references, which take a large shear, or a shift of over 1.2 Å for some atom or 0.56 Å as a root mean square. A real crystal may well not switch by so long a route.", "With a U this crystal's electrons have several states, which weren't searched again in the reference. That could therefore lie lower, so its energy, the well's depth and the field aren't given as values. Where a reference slides back into the crystal, it is relaxed again from a symmetric filling of the orbitals, which can leave it tens of meV per atom too high."]}, "run_times": {"this_property": ["The learned potential PET-OMat, screening of polarisation-switching paths (24 atoms, 6 paths): 68 s on 4 vCPUs (AMD EPYC).", "r²SCAN+U relaxation, 11 runs (24 atoms, spin-polarised): from 26 s (64 k-points, 2 steps) to 4.4 min (36 k-points, 38 steps) on 16 vCPUs (AMD EPYC), summing to 20 min.", "r²SCAN+U relaxation, unconverged (24 atoms, 144 k-points, spin-polarised, 30 steps): 31 min on 16 vCPUs (AMD EPYC).", "r²SCAN+U single point, 2 runs (24 atoms, spin-polarised): 48 s (150 k-points) and 91 s (144 k-points) on 16 vCPUs (AMD EPYC).", "r²SCAN+U single point (24 atoms, 150 k-points, spin-polarised): 2.6 min on 16 vCPUs (AMD EPYC).", "r²SCAN+U single point with band energies, 2 runs (24 atoms, 150 k-points, spin-polarised): 67 s (bands at 22 k-points) and 2.6 min (bands at 258 k-points) on 16 vCPUs (AMD EPYC).", "r²SCAN+U single point with Berry-phase polarisation, 11 runs (24 atoms, 4×4×4 k-mesh, spin-polarised): 97 s to 5.1 min each on 16 vCPUs (AMD EPYC), summing to 28 min.", "r²SCAN+U single point with Berry-phase polarisation, with its SCF unconverged (24 atoms, 4×4×4 k-mesh, spin-polarised): 2.9 min on 16 vCPUs (AMD EPYC).", "Together these used 24 vCPU-hours."]}}